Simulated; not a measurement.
{"formula": "Ca2RhCu3Ge4", "space_group": "P-4m2", "property": "plasma frequency and Fermi velocity", "method": {"name": "r²SCAN", "program": "The DFT code and BoltzTraP2 26.3.1", "known_error": "In our tests on 28 metals, its plasma frequencies missed the measured ones by 13% in the median and were mostly too high, most of all in the magnets Fe and FeSn, at 1.7 and 2.6 times the measured."}, "notes": ["BoltzTraP2 interpolated the bands from 720 irreducible k-points. The sums over the Fermi surface are at 300 K, without spin–orbit coupling. The plasma frequency is Drude's, unscreened. All electrons are taken to have one mean free path λ, which isn't calculated. Correlations that make electrons heavier are left out."], "structure": {"cell": {"a": 4.14, "c": 10.157}, "sites": [["Ca", "2g", 0, 0.5, 0.2511], ["Rh", "1a", 0, 0, 0], ["Cu", "1b", 0.5, 0.5, 0], ["Cu", "2g", 0, 0.5, 0.6338], ["Ge", "1c", 0.5, 0.5, 0.5], ["Ge", "1d", 0, 0, 0.5], ["Ge", "2g", 0, 0.5, 0.8709]], "relaxed_in": "r²SCAN", "starting_structure": "a calculated one from the Alexandria database"}, "values": {"plasma_frequency_eV": 5.1, "rms_fermi_velocity_1e5_m_per_s": 6.21, "resistivity_times_mean_free_path_1e-16_ohm_m2": 12.7, "lowest_plasma_frequency_eV": 3.22, "highest_plasma_frequency_eV": 5.82, "resistivity_times_mean_free_path_along_best_axis_1e-16_ohm_m2": 9.74, "resistivity_times_mean_free_path_along_worst_axis_1e-16_ohm_m2": 32.6}, "ground_state": {"method": "r²SCAN", "program": "dft", "energy_above_hull_meV_per_atom": 72, "magnetic_order": "none"}, "notes_on_the_results": {"notes": ["The plasma frequency is 5.82 eV in the ab plane and 3.22 along c, with a root mean square of 5.10. On their own k-mesh, these sums have 0.45 states per eV and atom at the Fermi level.", "The resistivity times λ is 9.74 × 10⁻¹⁶ Ω m² in the ab plane and 32.6 along c, with a harmonic mean of 12.7."]}, "run_times": {"this_property": ["r²SCAN single point with band energies (10 atoms, 256 k-points, bands at 50 k-points): 44 s on 4 vCPUs (Intel Xeon).", "r²SCAN single point with band energies, 6 runs (10 atoms, 256 k-points): from 14 s (bands at 126 k-points) to 33 s (bands at 320 k-points) on 16 vCPUs, summing to 2.6 min.", "BoltzTraP2, band interpolation and Boltzmann transport, 4 runs (10 atoms, 6 bands): from 8 s (50 irreducible k-points) to 12 s (720 irreducible k-points) on 4 vCPUs (Intel Xeon), summing to 38 s.", "Together these used 48 vCPU-minutes."]}}